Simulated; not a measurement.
{"formula": "V5As3", "space_group": "I4/mcm", "property": "surface energy and work function", "of": {"face": "(1 0 0)", "termination": "V, with As at 1.05 Å beneath it as cut"}, "method": {"name": "r²SCAN on a slab", "program": "dft", "known_error": "In our r²SCAN tests on four faces of Fe and Ni, work functions were 0.25 to 1.0 eV too low, and Fe's mean surface energy matched measurement; other magnets' are untested."}, "notes": ["The slab was started in the crystal's magnetic order, and no other was tried at the face.", "The surface stress is rough: in our test on one face of a metal, it went from 0.8 to 1.9 N/m with the mesh and the thickness.", "The moments are sizes, for each element's outermost atoms, however deep those lie. Each is within a sphere whose radius is about 0.4 of its atom's shortest bond, so a change in that bond at the face changes the value by that alone.", "The cut isn't flat, but goes round some atoms.", "The cut breaks 34.3 V–As (2.52 to 2.60 Å) and 34.3 V–V (3.15 to 3.24 Å) bonds per nm², for the two new faces together.", "The slab is bare and stoichiometric. A learned potential (PET-OMat) chose its cut and starting positions, from which r²SCAN relaxed it. A reconstruction may have been missed, and no other thickness was tried.", "The remaining notes are on the crystal's structure and ground state.", "A real form can lie above another if it is made at high pressure or temperature. DFT can also misrank two forms, as r²SCAN puts rutile above anatase, and hcp Co above bcc.", "r²SCAN can give a metal moments that are too large, or that the real one lacks, and can choose the wrong order."], "caution": "The crystal's structure or ground state is in some doubt; see the notes after the results.", "structure": {"cell": {"a": 9.513, "c": 4.906}, "sites": [["V", "4b", 0, 0.5, 0.25], ["V", "16k", 0.0801, 0.2272, 0], ["As", "4a", 0, 0, 0.25], ["As", "8h", 0.1625, 0.6625, 0]], "relaxed_in": "r²SCAN", "starting_structure": "a calculated one from the Materials Project", "slab": {"atoms": 48, "thickness_A": 14.3, "surface_cell": {"a": 4.91, "b": 9.51, "gamma": 90.0}}}, "values": {"surface_energy_J_per_m2": 1.52, "work_function_eV": 3.3, "tensile_surface_stress_averaged_over_directions_N_per_m": 2.0, "outer_atoms_move_out_from_slab_middle_A": {"V": -0.34}, "moment_within_spheres_of_topmost_atoms_μB": {"V": 1.78}, "their_moment_within_spheres_in_the_crystal_μB": {"V": 1.11}}, "ground_state": {"method": "r²SCAN", "program": "dft", "energy_above_hull_meV_per_atom": 99, "magnetic_order": "antiferromagnetic"}, "notes_on_the_results": {"notes": ["The remaining notes are on the crystal's structure and ground state.", "Another structure of this formula, one from the Materials Project in space group Pnma, lies 74 meV per atom below the crystal."]}, "run_times": {"this_property": ["The learned potential PET-OMat, first guess at the structure, which DFT may not use (16 atoms): 8 s on 4 vCPUs (Intel Xeon).", "The learned potential PET-OMat, screening and relaxations of candidate slabs, 3 runs (at most 96 atoms): from 56 s (1 face) to 4.2 min (12 faces) on 16 vCPUs, summing to 6.2 min.", "r²SCAN relaxation in a fixed cell, 3 runs (spin-polarised, cell with vacuum): from 2.8 min (48 atoms, 32 k-points, 7 steps) to 4.2 min (64 atoms, 24 k-points, 8 steps) on 16 vCPUs, summing to 9.9 min.", "r²SCAN single point, 6 runs (spin-polarised): from 97 s (16 atoms, 1,008 k-points) to 6.5 min (32 atoms, 600 k-points) on 16 vCPUs, summing to 22 min.", "Together these used 10 vCPU-hours.", "These runs were for 3 cuts of its faces together."]}}